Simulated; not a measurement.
{"formula": "WSe2", "space_group": "P6_3/mmc", "property": "point defect", "of": {"defect": "Si on W's site"}, "method": {"name": "HSE06 supercell at one k-point, with the atoms relaxed from where r²SCAN+rVV10 left them after a search in PBEsol, and corrected for its size", "program": "VASP 6.6.1, with our DFT code for the band gap and the permittivities, and pydefect 0.10.1 for the correction", "known_error": "This sort of defect wasn't checked systematically, but donors' levels deeper than 0.1 eV were 0.3 eV from measured ones on average, and anion vacancies' 0.5 eV; those tests had no relaxation in the hybrid. This method failed a later check on impurities of many sorts, though it would have passed without the cases in Ge. It missed 11 of 52 measured levels, and we allowed at most a fifth. With each missed one put at a band edge, it was off by 17% of the gap on average, and a guess of mid-gap by 24%. That leaves out 54 more, which it hadn't settled or hadn't been run for. Of the 33 in hosts other than Ge it missed 2, and was off by 9%, against that guess's 24%."}, "notes": ["Charges from +2 to −2 were calculated, in a supercell of 54 atoms whose images lie 9.9 Å apart. There, at one mean-value k-point, away from Γ, VASP relaxed 24 defect structures with PBEsol, and then, with r²SCAN+rVV10, the best at each charge that the defect held. A relaxation stops, often at its first step in the second functional, once it is predicted to gain under 4 meV more in the first or 8 meV in the second, and that gain is counted. One that runs out of steps may have up to 50 meV left. The size correction (after Kumagai and Oba) uses a static permittivity of 6.4 to 14.6 by axis.", "An electron that might trap itself beside it wasn't sought. Only the nearest neighbours are listed, so longer bonds may be left out.", "The remaining notes are on the crystal's structure and ground state.", "The gap in r²SCAN+rVV10 is typically 20 to 30% too narrow, by our tests."], "caution": "Some of these results are doubtful; see the notes after them.", "structure": {"cell": {"a": 3.3, "c": 13.149}, "sites": [["W", "2c", "1/3", "2/3", 0.25], ["Se", "4f", "1/3", "2/3", 0.6233]], "relaxed_in": "r²SCAN+rVV10", "starting_structure": "a measured one from the Crystallography Open Database"}, "values": {"stable_charges": null, "transition_levels": null}, "ground_state": {"method": "r²SCAN+rVV10", "program": "our DFT code", "energy_above_hull_meV_per_atom": 0, "magnetic_order": "none"}, "notes_on_the_results": {"notes": ["The defect's levels aren't settled, since not every starting structure settled in the search for a distortion that traps a hole there. What follows is what came out all the same, and none of it is settled.", "VASP then relaxed the perfect cell and five of the defect's structures in HSE06, on the same lattice but without dispersion forces. The perfect cell's atoms moved by up to 0.02 Å, which gained 0.13 eV, and the defect's structures were given the same moves beforehand. The valence-band top is the perfect cell's highest level, moved by r²SCAN's step from its k-point to the true top. The gap of 1.52 eV is HSE06's by our DFT code on r²SCAN's structure, plus the 0.02 eV by which relaxing widened it at the cell's k-point. These values leave out spin–orbit coupling, which narrows the ground state's gap by 0.08 eV.", "As the Fermi level rises through the gap, the defect's charge goes from 0 to −1, then −2. (0/−1) lies 0.66 eV above the valence-band top and 0.86 eV below the conduction-band bottom. (−1/−2) lies 1.32 eV above the valence-band top and 0.20 eV below the conduction-band bottom.", "Counting from the valence-band top, the study from r²SCAN+rVV10's energies, in HSE06's gap of 1.50 eV on r²SCAN's structure, has (0/−1) at 0.66 eV; (−1/−2) at 1.24 eV.", "At a charge of 0, it has 5 Se at 2.36 to 2.52 Å and 2 W at 2.85 Å, where W had 6 Se at 2.52 Å (of which 1 Se is now 3.44 Å away), and lies 0.7 Å off the site. At a charge of −1, with one unpaired electron and 66% of the atoms' spin on two W, it has 5 Se at 2.36 to 2.50 Å and 2 W at 2.84 Å, where W had 6 Se at 2.52 Å (of which 1 Se is now 3.41 Å away), and lies 0.7 Å off the site. At a charge of −2, it has 5 Se at 2.36 to 2.46 Å and 2 W at 2.86 Å, where W had 6 Se at 2.52 Å (of which 1 Se is now 3.38 Å away), and lies 0.6 Å off the site.", "At a charge of +2 it can rearrange, but the best such structure that was found misses being stable by 0.69 eV where it comes nearest: it has 6 Se at 2.49 Å, where W had 6 Se at 2.52 Å.", "The defect's own relaxation in HSE06 gained 0.02 eV at +2, 0.01 eV at +1, 0.01 eV at 0, 0.01 eV at −1 and 0.01 eV at −2.", "At a charge of 0 the defect can capture an electron from the conduction-band bottom, which frees 0.86 eV. Its luminescence isn't settled, since its levels aren't, so these numbers are only for information. The atoms then move, by 1.6 amu^½ Å in mass-weighted distance, and give 0.08 eV to phonons, so the emission peaks at 0.78 eV. They relax too little within the cell for the phonons' energy to be told from noise, but by a classical estimate the band is 0.15 eV wide at half its height at 300 K. As it came, that energy is 20 meV, for a Huang–Rhys factor of 4.1, which is only for information. The two states' parabolas cross 1.8 eV up, which is the classical barrier to capture without light. Any error in HSE06's gap passes into these energies.", "That near the conduction-band bottom, and at so high a charge, (−1/−2) may not lie in the gap at all, given the error of the correction for the cell's size. Not every starting structure settled in the search for a distortion that traps a hole at a charge of 0, so a lower state at a charge of +1 may have been missed.", "No functional gave this defect settled charges or levels, so there are none to compare.", "Across a series of dopants on W's site in this crystal, r²SCAN+rVV10, HSE06 and DD-RSH-CAM mostly agree on the trend of the levels that all three give as values. Among 15 dopants, 109 pairs of those levels have the same charges and lie at least 5% of the gap apart in some functional, and all three put 108 of these pairs in the same order. That leaves out any level that one of them doesn't settle, on which they may agree less. On whether a dopant can turn positive, negative, both or neither anywhere in the gap, they agree for 13 of the 15 whose stable charges all three give."]}, "run_times": {"this_property": ["Our DFT code, r²SCAN single point, 2 runs (6 atoms): 4 s (363 k-points) and 6 s (98 k-points) on 4 vCPUs.", "Our DFT code, r²SCAN single point with band energies, 3 runs (6 atoms): from 4 s (98 k-points, bands at 27 k-points) to 15 s (243 k-points, bands at 4 k-points) on 4 vCPUs, summing to 28 s.", "Our DFT code, HSE06 single point with band energies (6 atoms, 128 k-points, bands at 3 k-points): 21 s on 16 vCPUs (AMD EPYC).", "Our DFT code, r²SCAN DFPT Γ-point phonons, permittivity and Born charges with their ground state (6 atoms, 128 k-points, further k-points of its own for the field's response): 44 s on 4 vCPUs (AMD EPYC 9R45).", "pydefect, finite-size charge corrections, 34 runs: 1 to 4 s each on 4 vCPUs (AMD EPYC), summing to 88 s.", "Its runs, timed or not, include those on the perfect crystal, and the semilocal search for the defect's structures."]}}